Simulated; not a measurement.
{"reaction": "[VO₂F₂]⁻ + H₂O + e⁻ ⇌ [VOF₂(OH)₂]²⁻", "what": "Reduction of V(V) with 2 × fluoride, at a net charge of −1, to V(IV), with no proton", "ligand": {"name": "fluoride", "as_a_neutral_molecule": "HF", "SMILES_without_its_movable_protons,_and_with_its_donors_numbered": "[F-:1]"}, "about": "An equilibrium in water at 25 °C and infinite dilution, of the sort that decides what wet etches, cleans and polishes dissolve and keep in solution. A complex here has one central atom, and is given in its lowest form found, with whatever number of bound waters that has. Ions and ligands are crossed to fill series, so many of these species would really precipitate, polymerise or react further, or form too slowly to be seen, and none of that is considered.", "series": ["Reduction of M(V) with 2 × fluoride, at a net charge of −1, to M(IV), with no proton", "Reduction of V(V) with 2 × L, at a net charge of −1, to V(IV), with no proton", "Reduction of V(V) with n × fluoride, at a net charge of −1, to V(IV), with no proton", "Reduction of V(V) with 2 × fluoride, at a net charge of q, to V(IV), with no proton"], "method": {"solvent": "There are two models of the water, both inside a continuum. The fuller one gives each solute 12 explicit outer waters, beyond any that are bound to its centre. The other has no outer waters. The continuum has no hydrogen bonds, and hydrates small or highly charged ions too weakly, so without outer waters a reaction that neutralises charge is often too favourable by many powers of ten.", "structures": "The learned potential OrbMol-v2, with a cheap continuum and corrections from DFT, searched the number of bound waters, the donors, the protons' places, the shape and the conformation. The lowest forms were then relaxed in B3LYP-D4 by PySCF, in C-PCM water with SMD's radii, with def2-SVP on H to F, def2-TZVP on heavier atoms (less the main groups' f functions), and diffuse functions on N, chalcogens and halogens. They were ranked by their free energy in ωB97M-V, the main method, less 8 kJ/mol for each bound water, which is our estimate of its gain from outer waters. The lowest was given outer waters, as were any close second and any likely form with one or two more bound waters, which may last only among outer ones. The lowest of those was then taken, by that method and the potential's vibrations, or by DFT's own where those were in doubt. It's used in every method. The model with no outer waters uses the form from which that cluster was begun, which needn't be its own lowest. Except under its clusters, a species is described below as it is with no outer waters.", "outer_waters": "The learned potential searched about 250 arrangements of the outer waters on that form, and B3LYP-D4 relaxed the whole of the likeliest cluster in which the solute keeps its protons and ligands. Its vibrations are from one-sided differences of DFT's forces, less the potential's estimate of their anharmonic error. A solute X has the chemical potential of X(H₂O)₁₂, less that of (H₂O)₁₂ at a twelfth of the liquid's concentration. One minimum so stands for the liquid's many arrangements. Bound waters may come off as it relaxes, which leaves more than 12 outer ones, and those further ones are subtracted at water's own chemical potential. The solute's conformation isn't searched again among the waters, so it may keep an inner hydrogen bond that they would really open. A free ligand, or an ion with only water's ligands, usually has the mean of two or three independent searches. Any CCSD(T) value with outer waters is ωB97M-V's, plus what CCSD(T) changes in the reaction without them, in which each proton is for this counted as H₃O⁺ less H₂O. There is none if a species has another form among the waters.", "free_energies": "All methods share the terms for nuclear motion: a rigid rotor with B3LYP-D4's unscaled harmonic vibrations, from differences of its forces, with Grimme's free-rotor entropy for modes under about 100 cm⁻¹. Small imaginary wavenumbers, which waters' nearly free turns often give, count as real. The terms include the spin's multiplicity and the symmetry number, which for a complex and its clusters is that of its donors on the nearest ideal polyhedron, halved if it's chiral and its ligand isn't. A linear complex has the whole molecule's, if that is larger. Other forms, conformers and orbital degeneracy aren't counted. Solutes are at 1 mol/L, and water is the pure liquid.", "stand_ins": "So it searched again, with a closed-shell element standing in for the centre, for the forms and outer waters of [VO₂F₂]⁻, and for the forms and outer waters of [VOF₂(OH)₂]²⁻. DFT relaxed both results with the real element, and the second was taken if it was clearly lower or a new form.", "energies": "Final energies are single points by PySCF, in the def2-TZVPD basis with density fitting, in SMD's continuum of water at 25 °C, with SMD18's radii for Br and I and at least 2 Å for each metal. Elements past Kr have def2's scalar-relativistic core potentials, and there is no other relativity, no spin–orbit coupling and no counterpoise correction. The second continuum is C-PCM, with 1.2 times the van der Waals radii (1.32 Å for H, and at least 2.4 Å for metals) and no surface tensions. The values in a vacuum are on the same structures. There most ions with two or more negative charges don't bind their last electrons, which only the basis holds in. Open shells are unrestricted. Several fillings of the centre's open shell were tried where its levels lie close.", "water": "With outer waters, a water molecule's chemical potential is the step from (H₂O)₁₂ to (H₂O)₁₃, by the means of about 16 searches of each. Without them, it's that of one molecule in the continuum, at 55.34 mol/L.", "protons": "With outer waters, the proton's chemical potential is calculated, as the step from (H₂O)₁₂ to H⁺(H₂O)₁₂. Without them it isn't calculated: its hydration free energy is −1112.5 kJ/mol, which Tissandier and colleagues derived from measurements (as given by Kelly, Cramer and Truhlar, J. Phys. Chem. B 111, 408).", "electrons": "The electron is at the standard hydrogen electrode, with H₂ gas at 1 bar calculated in the same method.", "properties": "Charges, spins and Wiberg's bond orders are of ωB97M-V's orbitals in SMD, in intrinsic atomic orbitals that are built on the free atoms' Hartree–Fock orbitals. The frontier levels are that calculation's too, where the lowest empty one is often a diffuse state, and the dipole is about the centre of mass.", "tests": "Of 464 species that were searched again with twice the starts, 13 came out over 14 kJ/mol lower with outer waters, which is 2.5 powers of ten in a constant, and 13 as much higher. The largest fall was 25 kJ/mol. Of 925 searches of outer waters on ions that had several, 1 ended over 25 kJ/mol above their middle one, or the lower of two. Such a stray is left out, but wouldn't be noticed in a complex with a ligand, which nearly always has only one. In 189 reactions with no outer waters, ωB97M-V/def2-QZVPPD was 2.9 kJ/mol from the main method on average (4.2% of their free energies' mean size). In 189 reactions with no outer waters, ωB97M-V by Psi4 was 0.9 kJ/mol from the main method on average (1.3% of their free energies' mean size).", "runs": "The runs below include those on rival forms, whose warnings needn't apply to the forms that are used."}, "results": [{"model": "with 12 outer waters", "equation": "[VO₂F₂]⁻ + H₂O + e⁻ ⇌ [VOF₂(OH)₂]²⁻", "known_error": "Against 76 potentials that were measured, or follow from measured constants, ωB97M-V's values with 12 outer waters were 0.20 V off on average (34% of their mean size), with a mean error of +0.12. The other methods' average misses were: PBE0-D3(BJ) 0.19, r²SCAN-D4 0.31, CCSD(T) 0.08 (on 12). Between like-charged cases that differ only in the ion or the ligand, the 104 changes were off by 35% of their measured mean size, and 96% of the 83 of 0.2 V or more had the right sign. Within one oxidation state, the 46 changes were off by 14% of their measured mean size, and 100% of the 35 of 0.2 V or more had the right sign. The check of ωB97M-V, whose marks were 0.3 V, 50% and 85%, was passed. For the 4 with this case's charges, the mean error was +0.44. Too few have this ion or this ligand to give an error for those.", "scatter": "Independent searches of one solute's outer waters scatter by about 6 kJ/mol, which here is a standard deviation of about 0.08 in the value.", "standard potential against the hydrogen electrode, in V": {"ωB97M-V": 0.59, "PBE0-D3(BJ)": 0.41, "r²SCAN-D4": -0.02}, "agreement": "The 3 methods differ in sign, and span 0.61, or 103% of ωB97M-V's value. They share the structures and the model of the water, whose errors aren't in that spread."}, {"model": "with no outer waters", "equation": "[VO₂F₂]⁻ + H₂O + e⁻ ⇌ [VOF₂(OH)₂]²⁻", "known_error": "Against 76 potentials that were measured, or follow from measured constants, ωB97M-V's values with no outer waters were 0.47 V off on average (83% of their mean size), with a mean error of +0.43. The other methods' average misses were: PBE0-D3(BJ) 0.36, r²SCAN-D4 0.27, LC-ωPBE-D3(BJ) 0.44, CCSD(T) 0.29 (on 12). Between like-charged cases that differ only in the ion or the ligand, the 104 changes were off by 29% of their measured mean size, and 99% of the 83 of 0.2 V or more had the right sign. Within one oxidation state, the 46 changes were off by 18% of their measured mean size, and 100% of the 35 of 0.2 V or more had the right sign. The check of ωB97M-V, whose marks were 0.3 V, 50% and 85%, was missed. For the 4 with this case's charges, the mean error was +0.18. Too few have this ion or this ligand to give an error for those.", "standard potential against the hydrogen electrode, in V": {"ωB97M-V": 0.02, "PBE0-D3(BJ)": -0.34, "r²SCAN-D4": -0.73, "LC-ωPBE-D3(BJ)": -0.22}, "agreement": "The 4 methods differ in sign, and span 0.75. They share the structures and the model of the water, whose errors aren't in that spread.", "in_another_continuum": {"ωB97M-V in C-PCM": -0.19}}], "free_energy's_parts_kJ_per_mol, with H₂ as the reductant": {"ωB97M-V energy in a vacuum": 1755.2, "ωB97M-V SMD solvation": -653.3, "the protons' cited hydration": -1112.5, "B3LYP-D4 nuclear motion, with spin and symmetry": 8.4, "total with no outer waters": -2.2, "ωB97M-V change to the model with outer waters": -55.2, "total with 12 outer waters": -57.4}, "species": [{"species": "[VO₂F₂]⁻", "spin": "singlet", "coordination_number": 4, "shape": "tetrahedral", "bonds_to_the_centre": [{"donor": "F", "B3LYP-D4_lengths_Å": [1.796, 1.796], "ωB97M-V_bond_orders": [0.63, 0.63]}, {"donor": "O", "B3LYP-D4_lengths_Å": [1.615, 1.615], "ωB97M-V_bond_orders": [1.77, 1.77]}], "ωB97M-V_charges_e": {"V": 1.51, "F, on average": -0.57, "O, on average": -0.69}, "ωB97M-V_levels_eV": {"highest filled": -10.584, "lowest empty": 0.366}, "ωB97M-V_dipole_D": 1.93, "ωB97M-V_SMD_solvation_energy_kJ_per_mol": -233.5, "B3LYP-D4_zero_point_energy_kJ_per_mol": 27.0, "symmetry_number": 2, "searched": {"relaxations by the learned potential": 528, "constitutions ranked by DFT": 22, "forms that DFT began to relax": 12}, "other_forms": [{"form": "[VO₂F₂(H₂O)]⁻", "spin": "singlet", "shape": "trigonal bipyramidal", "donors": {"F": 2, "O": 2, "H₂O": 1}, "free_energy_above_it_with_no_outer_waters_kJ_per_mol": {"ωB97M-V": 26.5, "PBE0-D3(BJ)": 30.9, "r²SCAN-D4": 22.6, "LC-ωPBE-D3(BJ)": 32.2}}, {"form": "[VO₂F₂(H₂O)₂]⁻", "spin": "singlet", "shape": "octahedral", "donors": {"F": 2, "O": 2, "H₂O": 2}, "free_energy_above_it_with_no_outer_waters_kJ_per_mol": {"ωB97M-V": 36.0, "PBE0-D3(BJ)": 44.7, "r²SCAN-D4": 29.6, "LC-ωPBE-D3(BJ)": 46.1}}], "B3LYP-D4_harmonic_wavenumbers_cm⁻¹": "171 238 248 267 362 622 650 955 1008", "B3LYP-D4_atoms_Å": "V 0.000 0.000 0.000; F -0.260 1.720 0.445; F -0.724 -0.292 -1.617; O -0.701 -0.961 1.092; O 1.582 -0.320 -0.043", "forms_compared_with_outer_waters": {"about": "Each is from its own search, and as DFT left it. Their free energies are by ωB97M-V and the learned potential's vibrations, and are unsure by about 10 kJ/mol. ", "forms": [{"form": "[VO₂F₂]⁻", "spin": "singlet", "shape": "tetrahedral", "donors": {"F": 2, "O": 2}, "free_energy_kJ_per_mol": 0}, {"form": "[VO₂F₂(H₂O)₂]⁻", "spin": "singlet", "shape": "octahedral", "donors": {"F": 2, "O": 2, "H₂O": 2}, "free_energy_kJ_per_mol": 29}]}, "its_clusters_with_outer_waters": [{"hydrogen_bonds_given_to_the_outer_waters": 0, "hydrogen_bonds_taken_from_them": 7, "ωB97M-V_charge_on_them_e": -0.25, "B3LYP-D4_bonds_to_the_centre_Å": {"F": [1.793, 1.799], "O": [1.613, 1.616]}, "ωB97M-V_chemical_potential_less_that_with_no_outer_waters_kJ_per_mol": 18.3}], "the_first_cluster's_B3LYP-D4_atoms_Å": "V 0.000 0.000 0.000; F -0.769 1.590 0.310; F -0.037 -0.370 -1.761; O -0.797 -1.152 0.799; O 1.535 0.019 0.506; O 0.207 -4.989 0.954; H 1.001 -4.797 0.408; H 0.265 -4.319 1.675; O 2.956 -2.224 1.438; H 2.738 -2.907 0.757; H 2.518 -1.409 1.112; O 3.389 0.958 -1.536; H 2.819 0.714 -0.782; H 3.738 0.092 -1.864; O 4.310 -1.505 -2.376; H 4.692 -1.789 -1.512; H 3.479 -2.007 -2.480; O 2.393 -4.084 -0.503; H 3.170 -4.588 -0.787; H 2.135 -3.523 -1.280; O 1.618 -2.540 -2.608; H 0.858 -3.100 -2.910; H 1.189 -1.719 -2.306; O -1.605 -3.615 -0.595; H -1.000 -4.170 -0.040; H -1.447 -2.712 -0.264; O 5.403 -1.978 0.129; H 4.600 -2.051 0.698; H 5.874 -2.816 0.255; O -0.657 -3.942 -3.140; H -0.556 -4.897 -3.271; H -1.034 -3.844 -2.227; O 0.473 -2.827 2.724; H 1.399 -2.641 2.460; H -0.045 -2.223 2.153; O 1.438 1.581 -3.406; H 2.168 1.400 -2.766; H 0.730 0.990 -3.103; O -3.612 1.506 0.633; H -3.768 0.584 0.888; H -2.645 1.564 0.531"}, {"species": "[VOF₂(OH)₂]²⁻", "spin": "doublet", "spins_tried": ["doublet"], "ωB97M-V_⟨S²⟩": 0.759, "coordination_number": 5, "shape": "distorted trigonal bipyramidal", "opposite_each_other": ["F and F"], "bonds_to_the_centre": [{"donor": "F", "B3LYP-D4_lengths_Å": [1.931, 1.941], "ωB97M-V_bond_orders": [0.44, 0.42]}, {"donor": "O", "B3LYP-D4_lengths_Å": [1.635], "ωB97M-V_bond_orders": [1.74]}, {"donor": "OH", "B3LYP-D4_lengths_Å": [1.923, 1.923], "ωB97M-V_bond_orders": [0.59, 0.59]}], "ωB97M-V_charges_e": {"V": 1.46, "F, on average": -0.72, "O": -0.79, "OH, on average": -0.62}, "ωB97M-V_spin_on_the_centre": 1.06, "most_positive_proton": {"on": "O", "ωB97M-V_charge_e": 0.367, "B3LYP-D4_bond_length_Å": 0.969}, "ωB97M-V_levels_eV": {"highest filled": -8.478, "lowest empty": 0.969}, "ωB97M-V_dipole_D": 3.86, "ωB97M-V_SMD_solvation_energy_kJ_per_mol": -917.6, "B3LYP-D4_zero_point_energy_kJ_per_mol": 86.3, "symmetry_number": 2, "searched": {"relaxations by the learned potential": 264, "constitutions ranked by DFT": 14, "forms that DFT began to relax": 14}, "B3LYP-D4_harmonic_wavenumbers_cm⁻¹": "102 200 236 246 267 291 292 400 416 427 459 533 554 734 757 930 3787 3788", "B3LYP-D4_atoms_Å": "V 0.000 0.000 0.000; F -1.421 0.922 0.949; F 1.810 -0.470 -0.480; O -0.856 -0.967 -1.002; O 0.412 -0.787 1.706; O 0.418 1.730 -0.728; H -0.312 -0.597 2.322; H -0.305 2.341 -0.519", "forms_compared_with_outer_waters": {"about": "Each is from its own search, and as DFT left it. Their free energies are by ωB97M-V and the learned potential's vibrations, and are unsure by about 10 kJ/mol. ", "forms": [{"form": "[VOF₂(OH)₂]²⁻", "spin": "doublet", "shape": "square pyramidal", "donors": {"F": 2, "O": 1, "OH": 2}, "free_energy_kJ_per_mol": 0}, {"form": "[VOF₂(OH)₂]²⁻", "spin": "doublet", "shape": "trigonal bipyramidal", "donors": {"F": 2, "O": 1, "OH": 2}, "free_energy_kJ_per_mol": 10}]}, "its_clusters_with_outer_waters": [{"hydrogen_bonds_given_to_the_outer_waters": 0, "hydrogen_bonds_taken_from_them": 8, "ωB97M-V_charge_on_them_e": -0.59, "B3LYP-D4_bonds_to_the_centre_Å": {"F": [1.929, 1.945], "O": [1.619], "OH": [1.929, 1.94]}, "ωB97M-V_chemical_potential_less_that_with_no_outer_waters_kJ_per_mol": -35.0}], "the_first_cluster's_B3LYP-D4_atoms_Å": "V 0.000 0.000 0.000; F 1.218 -1.193 0.902; F 1.600 0.602 -0.927; O -0.853 -0.906 -1.036; O -0.964 0.044 1.670; O -0.609 1.832 -0.196; O 2.960 2.766 2.161; H -0.805 -0.744 2.211; H -1.421 1.993 0.309; H 2.280 3.177 1.575; H 3.319 2.019 1.627; O -3.605 0.568 1.709; H -2.628 0.386 1.645; H -3.692 1.033 2.569; O 1.651 2.031 4.414; H 2.172 2.295 3.609; H 1.878 2.689 5.088; O 0.130 -3.340 2.024; H -0.063 -3.118 2.947; H 0.585 -2.542 1.658; O -4.272 -2.112 1.614; H -4.090 -1.144 1.693; H -3.478 -2.477 1.154; O 2.263 3.002 -2.017; H 2.079 2.084 -1.719; H 1.970 3.525 -1.243; O 3.850 0.686 0.537; H 4.529 1.033 -0.061; H 3.045 0.591 -0.023; O -6.523 -2.535 0.125; H -5.711 -2.388 0.673; H -7.122 -3.031 0.702; O 1.081 3.797 0.425; H 0.411 3.076 0.233; H 0.565 4.580 0.665; O -0.888 2.219 3.288; H -0.866 1.436 2.678; H -0.029 2.187 3.767; O -0.573 2.824 -2.734; H -0.685 2.446 -1.825; H 0.387 2.997 -2.762; O -2.053 -3.115 0.295; H -1.709 -2.369 -0.242; H -1.337 -3.265 0.956; O -3.438 1.983 4.172; H -3.482 1.385 4.933; H -2.470 2.086 3.980"}], "run_times": ["a search by a learned potential (OrbMol-v2, with a cheap continuum), with single points by B3LYP-D4 in C-PCM water in PySCF, 2 runs (3 to 11 atoms): 18 to 66 s each on 8 vCPUs (AMD EPYC, Intel Xeon).", "relaxation of the likeliest forms by B3LYP-D4 in C-PCM water, in PySCF, 4 runs (3 to 8 atoms): 17 to 164 s each on 4 vCPUs (AMD EPYC, Intel Xeon).", "a search by a learned potential (OrbMol-v2, with a cheap continuum), with single points and forces by B3LYP-D4 in C-PCM water in PySCF, 2 runs (11 to 14 atoms): 159 to 195 s each on 8 vCPUs (AMD EPYC).", "relaxation of the likeliest forms by B3LYP-D4 in C-PCM water, in PySCF, 3 runs (8 to 11 atoms): 120 to 242 s each on 8 vCPUs (AMD EPYC).", "a search by a learned potential (OrbMol-v2, with a cheap continuum and a closed-shell stand-in for the centre), with single points by B3LYP-D4 in C-PCM water in PySCF (11 atoms): 77 s on 8 vCPUs (AMD EPYC).", "a search by a learned potential (OrbMol-v2, with a cheap continuum and a closed-shell stand-in for the centre), with single points and forces by B3LYP-D4 in C-PCM water in PySCF, 2 runs (11 to 14 atoms): 135 to 142 s each on 8 vCPUs (AMD EPYC).", "vibrations by B3LYP-D4 in C-PCM water, in PySCF, 6 runs (2 to 11 atoms): 5 to 327 s each on 4 vCPUs (AMD EPYC, Intel Xeon).", "def2-TZVPD single points in PySCF, in four functionals in SMD water, and in ωB97M-V also in C-PCM and a vacuum, 9 runs (2 to 11 atoms): 5 to 355 s each on 4 vCPUs (AMD EPYC).", "a search for forms with more bound waters by a learned potential (OrbMol-v2, with a cheap continuum), with single points by B3LYP-D4 in C-PCM water in PySCF, 2 runs (11 to 14 atoms): 33 to 41 s each on 8 vCPUs (AMD EPYC, Intel Xeon).", "a search of outer waters by a learned potential (OrbMol-v2, with a cheap continuum), 4 runs (41 to 47 atoms): 477 to 946 s each on 32 vCPUs (AMD EPYC, Intel Xeon).", "relaxation with outer waters by B3LYP-D4 in C-PCM water, in PySCF, 8 runs (41 to 47 atoms): 551 to 1,886 s each on 16 vCPUs (AMD EPYC, Intel Xeon).", "a search of outer waters by a learned potential (OrbMol-v2, with a cheap continuum), with a closed-shell stand-in for the centre, 4 runs (41 to 47 atoms): 754 to 1,110 s each on 32 vCPUs (AMD EPYC, Intel Xeon).", "def2-TZVPD single points in PySCF, in three functionals in SMD water, 4 runs (41 to 47 atoms): 653 to 1,633 s each on 16 vCPUs (AMD EPYC, Intel Xeon).", "vibrations with outer waters by B3LYP-D4 in C-PCM water, in PySCF, 3 runs (41 to 47 atoms): 1,439 to 2,342 s each on 32 vCPUs (AMD EPYC).", "relaxation by B3LYP-D4 in C-PCM water, in PySCF (2 atoms): 17 s on 4 vCPUs (AMD EPYC)."]}